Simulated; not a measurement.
{"formula": "Cs2Na12Te7", "space_group": "P-6", "property": "electric field gradients and quadrupole couplings", "method": {"name": "r²SCAN+rVV10", "program": "dft", "known_error": "In our tests on 74 crystals, 83 quadrupole couplings of various elements lay typically 10% from the measured ones, and within 25% four times in five, though small ones can be far off."}, "notes": ["The gradients are for atoms at rest. Vzz is the tensor's principal value of largest size. A coupling is the size of eQVzz/h, for the isotope's tabulated quadrupole moment Q (Stone, IAEA, INDC(NDS)-0833, 2021). A site's number counts its element's sites in the structure's order.", "Spin–orbit coupling is left out, which can move the gradients at and beside Te. In our tests it moved some heavy elements' by next to nothing, and Bi's in Bi₂Se₃ by over half.", "The remaining notes are on the crystal's structure and ground state.", "The gap in r²SCAN+rVV10 is typically 20 to 30% too narrow, by our tests.", "With spin–orbit coupling a gap in r²SCAN+rVV10 is usually too narrow, so it needn't be nearer the real one than the gap without."], "caution": "Some of these results are doubtful; see the notes after them.", "structure": {"cell": {"a": 12.511, "c": 4.924}, "sites": [["Cs", "1a", 0, 0, 0], ["Cs", "1d", "1/3", "2/3", 0.5], ["Na", "3j", 0.0962, 0.3957, 0], ["Na", "3j", 0.3903, 0.2101, 0], ["Na", "3k", 0.0519, 0.7692, 0.5], ["Na", "3k", 0.5526, 0.1192, 0.5], ["Te", "1e", "2/3", "1/3", 0], ["Te", "3j", 0.0749, 0.6333, 0], ["Te", "3k", 0.2659, 0.0437, 0.5]], "relaxed_in": "r²SCAN+rVV10", "starting_structure": "a calculated one from the Alexandria database"}, "values": {"sites": {"Cs1": {"Vzz_1e21_V_per_m2": -3.31, "asymmetry": 0.0, "isotope": "133Cs", "quadrupole_coupling_size_MHz": 0.274, "highest_NQR_line_MHz": 0.059}, "Cs2": {"Vzz_1e21_V_per_m2": -3.55, "asymmetry": 0.0, "isotope": "133Cs", "quadrupole_coupling_size_MHz": 0.294, "highest_NQR_line_MHz": 0.063}, "Na1": {"Vzz_1e21_V_per_m2": -0.3, "asymmetry": 0.81, "Vzz_axis": "at right angles to c", "isotope": "23Na", "quadrupole_coupling_size_MHz": 0.752, "highest_NQR_line_MHz": 0.415}, "Na2": {"Vzz_1e21_V_per_m2": -0.33, "asymmetry": 0.57, "Vzz_axis": "at right angles to c", "isotope": "23Na", "quadrupole_coupling_size_MHz": 0.836, "highest_NQR_line_MHz": 0.44}, "Na3": {"Vzz_1e21_V_per_m2": 0.24, "asymmetry": 0.08, "Vzz_axis": "at right angles to c (towards a neighbouring Te)", "isotope": "23Na", "quadrupole_coupling_size_MHz": 0.592, "highest_NQR_line_MHz": 0.296}, "Na4": {"Vzz_1e21_V_per_m2": 0.23, "asymmetry": 0.4, "Vzz_axis": "at right angles to c", "isotope": "23Na", "quadrupole_coupling_size_MHz": 0.588, "highest_NQR_line_MHz": 0.302}, "Te1": {"Vzz_1e21_V_per_m2": 6.62, "asymmetry": 0.0}, "Te2": {"Vzz_1e21_V_per_m2": 4.53, "asymmetry": 0.48}, "Te3": {"Vzz_1e21_V_per_m2": 3.77, "asymmetry": 0.43}}}, "ground_state": {"method": "r²SCAN+rVV10", "program": "dft", "energy_above_hull_meV_per_atom": 0, "magnetic_order": "none"}, "notes_on_the_results": {"notes": ["Where the asymmetry is near 1, Vzz's sign and axis say little."]}, "run_times": {"this_property": ["r²SCAN+rVV10 single point with electric field gradients (21 atoms, 72 k-points): 32 s on 16 vCPUs (Intel Xeon)."]}}